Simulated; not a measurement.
{"formula": "Ti5Zn", "space_group": "Cmmm", "property": "magnetic moments under pressure", "method": {"name": "r²SCAN, from cells of slightly less and more volume with the shape and atoms relaxed, at 0 K", "program": "dft", "known_error": "In our tests of r²SCAN on three strongly magnetic metals, the net moment's fall with pressure was within 12% of the measured one in two of them, but three times too small in YFe₂, and in 29 crystals whose d ln m/d ln V was 1 or more, another meta-GGA found no magnetic order in half, and typically differed by a factor of two in the rest."}, "notes": ["The remaining notes are on the crystal's structure and ground state.", "r²SCAN can give a metal moments that are too large, or that the real one lacks, and can choose the wrong order."], "values": {"log_moment_slope_with_log_volume": 1.63, "hydrostatic_bulk_modulus_GPa": 108}, "structure": {"cell": {"a": 4.077, "b": 11.905, "c": 4.14}, "sites": [["Ti", "2a", 0, 0, 0], ["Ti", "4i", 0, 0.3302, 0], ["Ti", "4j", 0, 0.1673, 0.5], ["Zn", "2c", 0.5, 0, 0.5]], "relaxed_in": "r²SCAN", "starting_structure": "a calculated one from the Alexandria database"}, "ground_state": {"method": "r²SCAN", "program": "dft", "energy_above_hull_meV_per_atom": 23, "magnetic_order": "antiferromagnetic"}, "notes_on_the_results": {"notes": ["With 2% less and more volume (steps of 0.02 in ln V), and the shape and atoms relaxed, in the same magnetic order, the pressure changes by +2.24 and −2.09 GPa, which is a bulk modulus of 108 GPa. Each 1% of volume changes a by 0.34%, b by 0.28% and c by 0.38%.", "The integral of the spin density's size, which is 0.41 μB per atom, changes by −3.26% when squeezed and by +3.25% when stretched, so d ln m/d ln V is 1.63."]}, "run_times": {"this_property": ["r²SCAN relaxation in a fixed cell, 8 runs (12 atoms, 432 k-points, spin-polarised): from 13 s (1 step) to 45 s (3 steps) on 16 vCPUs (AMD EPYC), summing to 3.7 min."]}}